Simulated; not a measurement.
{"formula": "Rh2O3", "space_group": "Pbcn", "property": "point defect", "of": {"defect": "O vacancy", "site": ["O", "4c", 0, 0.5511, 0.25]}, "method": {"name": "r²SCAN supercell at one k-point, searched from several starting structures in PBEsol, corrected for its size, and set against HSE06's band edges", "program": "VASP 6.6.1, with our DFT code for the band edges and the permittivity, and pydefect 0.10.1 for the correction", "known_error": "Seven anion vacancies' levels were 0.6 eV from measured ones on average; formation energies were 0.5 eV off for Schottky and Frenkel pairs, nearly all in halides, and a like calculation of neutral oxygen vacancies was 0.8 eV off."}, "notes": ["Charges from +2 to −2 were calculated, in a supercell of 80 atoms whose images lie 10.4 Å apart. There, at one mean-value k-point, away from Γ, VASP relaxed eleven defect structures with PBEsol, and then, with r²SCAN, the best at each charge that the defect held. A relaxation stops, often at its first step in the second functional, once it is predicted to gain under 4 meV more in the first or 8 meV in the second, and that gain is counted. One that runs out of steps may have up to 50 meV left. The size correction (after Kumagai and Oba) uses a static permittivity of 15.7 to 18.1 by axis. Of two sites it is on the one that is lowest at a charge of +2, by 0.56 eV in PBEsol. Its other charges were started only there, and on another site its levels may differ.", "This method has missed carriers that trap themselves on low-spin Co in its oxides, so it may miss one on Rh here, and a level near a band edge may in truth be deeper.", "O₂ is taken as no richer than at 1000 K and 1 bar, and all else is at 0 K.", "In such a compound of Rh, HSE06's gap may be too wide as well as too narrow, and the levels' depths err with it. The edges' error also passes into the formation energies of charged states, and of those with a shallow or localised carrier.", "The remaining notes are on the crystal's structure and ground state.", "The measured crystal that matches it was made under high pressure, and may be only metastable at normal pressure."], "caution": "Some of these results are doubtful; see the notes after them.", "values": {"host_band_gap_eV": 2.54, "stable_charges": [0], "further_charges_may_be_stable": true, "transition_levels": [], "formation_energy_with_fermi_level_at_valence_band_top_eV": {"0": 1.41}, "formation_energy_with_fermi_level_in_mid_gap_eV": 1.41, "growth_for_these_energies": {"favours_the_defect": "most", "chemical_potentials_from_elements_at_0_K_eV": {"O": -1.49}, "in_equilibrium_with": ["elemental Rh"]}, "opposite_growth": {"chemical_potentials_from_elements_at_0_K_eV": {"O": -1.27}, "in_equilibrium_with": ["solid RhO₂ from the Materials Project"], "adds_to_formation_energy_eV": 0.22}}, "structure": {"cell": {"a": 7.265, "b": 5.183, "c": 5.389}, "sites": [["Rh", "8d", 0.1063, 0.2497, 0.0308], ["O", "4c", 0, 0.5511, 0.25], ["O", "8d", 0.1512, 0.1062, 0.3872]], "relaxed_in": "r²SCAN", "starting_structure": "a measured one from the Crystallography Open Database"}, "ground_state": {"method": "r²SCAN", "program": "our DFT code", "energy_above_hull_meV_per_atom": 0, "magnetic_order": "none"}, "notes_on_the_results": {"notes": ["Aligned by the mean electrostatic potential, HSE06's valence-band top lies 1.01 eV below r²SCAN's, and its conduction-band bottom 0.59 eV above r²SCAN's, whose gap is 0.94 eV with the supercell's settings. Unless it is said below, a deep level stays put while those edges move, so its depth changes by that edge's shift.", "It isn't clear whether one of its orbitals shifts with a band edge from r²SCAN to HSE06, which leaves its acceptor level (between 1.98 and 2.54 eV above the valence-band top) unsettled.", "At a charge of 0, its 4 nearest Rh (at first 1.99 to 2.11 Å away) move about 0.1 Å inwards. At a charge of −2, its 4 nearest Rh (at first 1.99 to 2.11 Å away) move by up to 0.6 Å inwards.", "At a charge of −2 the defect can capture a hole from the valence-band top, which frees 1.52 eV. Its luminescence isn't settled, since its level (−1/−2) turns on whether one of its orbitals moves with a band edge, which is in doubt, so these numbers are only for information. The atoms then move, by 4.8 amu^½ Å in mass-weighted distance, and give 0.24 eV to phonons, so the emission peaks at 1.28 eV. By the forces that set off that motion, the phonons' mean energy is 24 meV, and so the Huang–Rhys factor is 9.7. That makes the band 0.18 eV wide at half its height in the cold, and 0.27 eV at 300 K. The two states' parabolas cross 1.7 eV up, which is the classical barrier to capture without light. Any error in HSE06's gap passes into these energies. This capture is at the level (−1/−2), 1.52 eV above the valence-band top and 1.02 eV below the conduction-band bottom. That isn't among the levels above, since the state at a charge of −1 misses being stable by 0.46 eV where it comes nearest. In that state, with one unpaired electron and 66% of the atoms' spin on two Rh, its 4 nearest Rh (at first 1.99 to 2.11 Å away) move by up to 0.2 Å inwards.", "The energy at a charge of −2 turns on whether one of its orbitals shifts with a band edge from r²SCAN to HSE06, so neither that nor its levels are settled. The charge −1 misses being stable by 0.46 eV. But its electron is taken to move with the conduction-band bottom from r²SCAN to HSE06, which adds 0.59 eV, while those at −2 aren't, in much the same structure. So it may be stable, and its energy and levels aren't settled. Whether a charge more negative than 0 is stable isn't known, since that turns on an energy that this method can't give.", "These numbers aren't settled, and are only for information. With the Fermi level at the valence-band top, the formation energy came out at 3.86 eV at a charge of −1 and 5.38 eV at −2. Counted from the valence-band top, the runs put the level (0/−2) at 1.98 eV.", "The remaining notes are on the crystal's structure and ground state.", "In our tests on compounds of Rh, Ir, Pd, Pt or Au with oxygen or a halogen, so narrow a gap in r²SCAN was typically 45 to 65% narrower than HSE06's, which may itself be too wide."]}, "run_times": {"this_property": ["Our DFT code, r²SCAN single point (20 atoms, 54 k-points): 7 s on 4 vCPUs (AMD EPYC).", "Our DFT code, HSE06 single point with band energies (20 atoms, 90 k-points, bands at 4 k-points): 3.0 min on 16 vCPUs (AMD EPYC).", "Our DFT code, r²SCAN single point with band energies (20 atoms, 96 k-points, bands at 4 k-points): 13 s on 4 vCPUs (AMD EPYC).", "Our DFT code, r²SCAN DFPT Γ-point phonons, permittivity and Born charges with their ground state (20 atoms, 120 k-points, further k-points of its own for the field's response): 73 s on 16 vCPUs (AMD EPYC).", "pydefect, finite-size charge corrections, 13 runs: 2 to 3 s each on 4 vCPUs (AMD EPYC), summing to 28 s.", "Its runs, timed or not, include those on the perfect crystal, and any on an element, but not those behind its hull of competing phases."]}}